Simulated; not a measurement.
{"formula": "Ti3VFe2", "space_group": "P4/mmm", "property": "orbital make-up of the electronic states", "method": {"name": "r²SCAN, with Löwdin's projections of the states", "program": "our DFT code", "known_error": "In our tests on 61 crystals, our DFT code and VASP agreed within 0.05 eV on a centre and 1 point on a share nine times in ten, but another choice of orbitals often changes a share by 10 to 60% of itself, and typically moves a centre by 0.1 eV, or by 0.3 for an early metal's d and 0.7 for a metal's p."}, "notes": ["Our DFT code projects the states on free atoms' orbitals, made orthogonal by Löwdin's method, and our own script averages over energy, so counts and shares are approximate.", "A shell's centre is the mean energy of the middle 80% of its filled states, over all its element's atoms, and its marks are the means around their 10% and 90% points. Its count includes its share of the bonds, so a formally empty shell has one too.", "Energies are from the Fermi level, and states are counted down to −12 eV, or −17 for Ti 3d and V 3d. A shell may have gaps between its marks, so its centre is a mean and needn't be a level. Weight in a distant band can pull a mark far out, and the centre too.", "Densities of states are of both spins, and are converged to about 5%, except beside narrow peaks and in dips. Those at the Fermi level are averaged over about 0.1 eV, so beside a steep edge they take in its tail.", "The rest of the states lies in shells that aren't named, such as most elements' outer s, or in no orbital, as between the atoms. Most metals' empty p shells aren't projected on, so their neighbours' counts and shares take in part of that weight.", "The remaining notes are on the crystal's structure and ground state.", "r²SCAN puts the magnetic metals Cr, Fe and Co too low in energy beside many of their compounds, so one that has been made can seem unstable, most of all where that element is among its competing phases.", "r²SCAN can give a metal moments that are too large, or that the real one lacks, and can choose the wrong order."], "structure": {"cell": {"a": 3.035, "c": 9.161}, "sites": [["Ti", "1a", 0, 0, 0], ["Ti", "2g", 0, 0, 0.3165], ["V", "1d", 0.5, 0.5, 0.5], ["Fe", "2h", 0.5, 0.5, 0.1615]], "relaxed_in": "r²SCAN", "starting_structure": "a calculated one from the Alexandria database"}, "values": {"filled_shells": {"Ti 3d": {"electrons_per_atom": 2.9, "centre_eV": -1.87, "lower_mark_eV": -3.4, "upper_mark_eV": -0.6}, "V 3d": {"electrons_per_atom": 3.9, "centre_eV": -1.59, "lower_mark_eV": -2.9, "upper_mark_eV": -0.7}, "Fe 3d": {"electrons_per_atom": 6.9, "centre_eV": -1.85, "lower_mark_eV": -3.2, "upper_mark_eV": -0.7}}, "states_at_the_fermi_level_per_eV_per_atom": 0.44, "mean_states_per_eV_per_atom_in_ranges_from_the_fermi_level": {"−1.5 to 0 eV": 1.31, "−0.3 to 0 eV": 0.5, "0 to 0.3 eV": 0.59, "0 to 1.5 eV": 0.93}, "shares_at_the_fermi_level_percent": {"Ti 3d": 38, "Fe 3d": 26, "V 3d": 12, "the rest": 24}, "states_at_the_fermi_level_per_eV_per_atom_of_its_element": {"Ti 3d": 0.34, "V 3d": 0.31, "Fe 3d": 0.34}}, "ground_state": {"method": "r²SCAN", "program": "our DFT code", "energy_above_hull_meV_per_atom": 9, "magnetic_order": "ferrimagnetic", "kind_of_order_is_decided_in_this_method": null}, "notes_on_the_results": {"notes": ["Within 1.5 eV of the Fermi level the density of states, per eV and atom and averaged over about 0.1 eV, is highest (2.24) at the lower end of that range. Within 1.5 eV of the Fermi level it is lowest (0.44) at the Fermi level.", "The remaining notes are on the crystal's structure and ground state.", "An antiferromagnet with a longer period may be lower."]}, "run_times": {"this_property": ["Our DFT code, r²SCAN single point with density of states (12 atoms, 256 k-points, 1,575-point k-mesh for the density of states, spin-polarised): 4.3 min on 4 vCPUs (Intel Xeon)."]}}